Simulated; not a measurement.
{"material": "amorphous Al₀.₇B₀.₃O₁.₂₉N₀.₁₄ on GaN", "family": "amorphous insulators on GaN and silicon carbide", "design": {"channel": "GaN", "host": "Al", "guest": "B", "share": 0.3, "nitrogen": 0.1}, "what": "one periodic stack of amorphous Al₀.₇B₀.₃O₁.₂₉N₀.₁₄ and GaN(0001), with two interfaces", "formula": "Al40Ga120B17H18N129O81", "method": "Quenched from the melt with the learned potential PET-MAD, and partly relaxed in r²SCAN with the channel's inner planes held. The barriers use this stack's line-up, HSE06 edges for the channel, and dielectric-dependent PBE0 edges for the vibrating glass. The channel is two mirrored halves, whose backs are capped with hydrogen and face each other across a gap.", "check_against_measurements": {"summary": "Barriers for holes were compared with 18 photoemission values from three groups, mostly of simple oxides on GaN. A change of insulator within one group's values was 0.63 eV off, against 1.03 eV for predicting no change, but among the metal oxides alone it was hardly better than predicting no change. Barriers for electrons failed the same check (1.6 eV off, no better than no change), and oxynitrides, the interface's own dipole and the other properties are unchecked.", "properties": {"barrier for holes": {"bar": "missed, with an error in a change of 0.63 eV, where 0.5 was allowed and predicting no change gives 1.03", "least_change_taken_as_resolved": "0.65 eV"}}, "failed": {"barrier for electrons": "an error in a change of 1.63 eV, against a bar of 0.50 and 1.60 for predicting no change"}}, "known_limit": "Against 12 measured cases on GaN and SiC, ten of this method's conduction edges were within about 0.8 eV, as often high as low. MgO's was about 3 eV too low, and that of an oxide of Al and Ti 1.5 eV too high. So a change in the barrier for electrons between insulators was no better than predicting none.", "caveats": ["By our own rule, a cell is partly crystallised if its cations' strongest Bragg peak is over half a perfect crystal's. Glassy ones have 0.15 to 0.4 of it, and some lie between.", "The hybrid's gaps of these glasses can miss those of real films by about 2 eV either way. Silica's is 9.9 eV against a measured 8.9 (Afanas'ev and Stesmans, 2000), and MgO's barriers on GaN are 2.3 eV for holes and 0.1 for electrons, against a measured 1.2 and 2.8 (Supardan and colleagues, 2019)."], "against_photoemission": "This very pair wasn't compared. In the check's Al₂O₃ on GaN, the insulator's conduction edge over the channel's valence edge is 0.13 eV above the median of 3 series of measurements (whose values span 0.8 eV), and the barrier for holes is within 0.1 eV of the median of 2 series of measurements (whose values span 0.8 eV). Nitrogen moves the valence edge, and this design may miss by another amount.", "quench_ps": 13.8, "partly_crystallised": false, "strongest_bragg_peak_of_the_cations": 0.166, "barriers_ev": {"electrons": 2.848, "holes": 1.32}, "r2scan_gap_at_one_k_point_ev": 1.404, "largest_force_left_ev_angstrom": 0.053, "structure_from_learned_potential": {"lattice_angstrom": [[9.567, 5.524, 0.0], [-9.567, 5.524, 0.0], [0.0, 0.0, 47.377]], "sites_fractional": [["Ga", 0.0006, 0.5023, 0.5845], ["Ga", 0.1616, 0.8438, 0.5941], ["Ga", 0.9947, 0.0051, 0.5926], ["Ga", 0.1773, 0.3426, 0.5952], ["Ga", 0.3378, 0.6777, 0.5918], ["Ga", 0.3294, 0.1679, 0.5921], ["Ga", 0.4996, 0.5063, 0.5923], ["Ga", 0.6661, 0.8406, 0.5939], ["Ga", 0.5003, 0.0071, 0.5911], ["Ga", 0.6644, 0.3315, 0.5902], ["Ga", 0.8318, 0.6668, 0.5906], ["Ga", 0.8324, 0.1702, 0.593], ["N", 0.1658, 0.6736, 0.5793], ["N", 0.3305, 0.0015, 0.5785], ["N", 0.1634, 0.171, 0.5791], ["N", 0.3371, 0.5109, 0.5785], ["N", 0.5031, 0.8411, 0.5779], ["N", 0.4974, 0.3362, 0.579], ["N", 0.6674, 0.6732, 0.5794], ["N", 0.8304, 0.005, 0.5786], ["N", 0.6694, 0.1705, 0.5774], ["N", 0.832, 0.4992, 0.5767], ["N", 0.9951, 0.8374, 0.5785], ["N", 0.0044, 0.3359, 0.5801], ["Ga", 0.169, 0.67, 0.537], ["Ga", 0.333, 0.0001, 0.5375], ["Ga", 0.1659, 0.1671, 0.538], ["Ga", 0.3337, 0.5012, 0.5377], ["Ga", 0.5014, 0.8346, 0.5373], ["Ga", 0.4988, 0.3334, 0.5375], ["Ga", 0.6662, 0.6681, 0.5378], ["Ga", 0.8326, 0.9999, 0.5377], ["Ga", 0.6672, 0.1665, 0.5369], ["Ga", 0.8317, 0.4997, 0.5357], ["Ga", 1.0, 0.8345, 0.5375], ["Ga", 0.0008, 0.331, 0.5374], ["N", 0.0, 0.5, 0.5239], ["N", 0.1667, 0.8333, 0.5239], ["N", 0.0, 0.0, 0.5239], ["N", 0.1667, 0.3333, 0.5239], ["N", 0.3333, 0.6667, 0.5239], ["N", 0.3333, 0.1667, 0.5239], ["N", 0.5, 0.5, 0.5239], ["N", 0.6667, 0.8333, 0.5239], ["N", 0.5, 0.0, 0.5239], ["N", 0.6667, 0.3333, 0.5239], ["N", 0.8333, 0.6667, 0.5239], ["N", 0.8333, 0.1667, 0.5239], ["Ga", 0.0, 0.5, 0.4826], ["Ga", 0.1667, 0.8333, 0.4826], ["Ga", 0.0, 0.0, 0.4826], ["Ga", 0.1667, 0.3333, 0.4826], ["Ga", 0.3333, 0.6667, 0.4826], ["Ga", 0.3333, 0.1667, 0.4826], ["Ga", 0.5, 0.5, 0.4826], ["Ga", 0.6667, 0.8333, 0.4826], ["Ga", 0.5, 0.0, 0.4826], ["Ga", 0.6667, 0.3333, 0.4826], ["Ga", 0.8333, 0.6667, 0.4826], ["Ga", 0.8333, 0.1667, 0.4826], ["N", 0.1667, 0.6667, 0.4691], ["N", 0.3333, 1.0, 0.4691], ["N", 0.1667, 0.1667, 0.4691], ["N", 0.3333, 0.5, 0.4691], ["N", 0.5, 0.8333, 0.4691], ["N", 0.5, 0.3333, 0.4691], ["N", 0.6667, 0.6667, 0.4691], ["N", 0.8333, 1.0, 0.4691], ["N", 0.6667, 0.1667, 0.4691], ["N", 0.8333, 0.5, 0.4691], ["N", 0.0, 0.8333, 0.4691], ["N", 1.0, 0.3333, 0.4691], ["Ga", 0.1667, 0.6667, 0.4278], ["Ga", 0.3333, 1.0, 0.4278], ["Ga", 0.1667, 0.1667, 0.4278], ["Ga", 0.3333, 0.5, 0.4278], ["Ga", 0.5, 0.8333, 0.4278], ["Ga", 0.5, 0.3333, 0.4278], ["Ga", 0.6667, 0.6667, 0.4278], ["Ga", 0.8333, 1.0, 0.4278], ["Ga", 0.6667, 0.1667, 0.4278], ["Ga", 0.8333, 0.5, 0.4278], ["Ga", 0.0, 0.8333, 0.4278], ["Ga", 1.0, 0.3333, 0.4278], ["N", 0.0, 0.5, 0.4143], ["N", 0.1667, 0.8333, 0.4143], ["N", 0.0, 0.0, 0.4143], ["N", 0.1667, 0.3333, 0.4143], ["N", 0.3333, 0.6667, 0.4143], ["N", 0.3333, 0.1667, 0.4143], ["N", 0.5, 0.5, 0.4143], ["N", 0.6667, 0.8333, 0.4143], ["N", 0.5, 0.0, 0.4143], ["N", 0.6667, 0.3333, 0.4143], ["N", 0.8333, 0.6667, 0.4143], ["N", 0.8333, 0.1667, 0.4143], ["Ga", 0.0, 0.5, 0.3729], ["Ga", 0.1667, 0.8333, 0.3729], ["Ga", 0.0, 0.0, 0.3729], ["Ga", 0.1667, 0.3333, 0.3729], ["Ga", 0.3333, 0.6667, 0.3729], ["Ga", 0.3333, 0.1667, 0.3729], ["Ga", 0.5, 0.5, 0.3729], ["Ga", 0.6667, 0.8333, 0.3729], ["Ga", 0.5, 0.0, 0.3729], ["Ga", 0.6667, 0.3333, 0.3729], ["Ga", 0.8333, 0.6667, 0.3729], ["Ga", 0.8333, 0.1667, 0.3729], ["N", 0.1667, 0.6667, 0.3594], ["N", 0.3333, 1.0, 0.3594], ["N", 0.1667, 0.1667, 0.3594], ["N", 0.3333, 0.5, 0.3594], ["N", 0.5, 0.8333, 0.3594], ["N", 0.5, 0.3333, 0.3594], ["N", 0.6667, 0.6667, 0.3594], ["N", 0.8333, 1.0, 0.3594], ["N", 0.6667, 0.1667, 0.3594], ["N", 0.8333, 0.5, 0.3594], ["N", 0.0, 0.8333, 0.3594], ["N", 1.0, 0.3333, 0.3594], ["H", 0.3333, 1.0, 0.3379], ["H", 0.1667, 0.1667, 0.3379], ["H", 0.3333, 0.5, 0.3379], ["H", 0.5, 0.8333, 0.3379], ["H", 0.6667, 0.6667, 0.3379], ["H", 0.6667, 0.1667, 0.3379], ["H", 0.8333, 0.5, 0.3379], ["H", 0.0, 0.8333, 0.3379], ["H", 1.0, 0.3333, 0.3379], ["Ga", 0.0015, 0.4912, 0.0012], ["Ga", 0.1697, 0.839, 0.997], ["Ga", 0.0046, 0.9992, 0.0025], ["Ga", 0.1737, 0.3275, 1.0], ["Ga", 0.344, 0.6653, 0.9985], ["Ga", 0.3423, 0.1727, 0.0013], ["Ga", 0.5195, 0.5053, 0.9953], ["Ga", 0.6764, 0.837, 0.0014], ["Ga", 0.4966, 0.9905, 0.9986], ["Ga", 0.6694, 0.3329, 0.0025], ["Ga", 0.8459, 0.6647, 0.0015], ["Ga", 0.8329, 0.1592, 0.0032], ["N", 0.1718, 0.6668, 0.0097], ["N", 0.3362, 0.999, 0.013], ["N", 0.1724, 0.1667, 0.0153], ["N", 0.3443, 0.4984, 0.0106], ["N", 0.5063, 0.8309, 0.0138], ["N", 0.5073, 0.3397, 0.014], ["N", 0.6782, 0.6703, 0.0129], ["N", 0.8379, 0.9986, 0.0157], ["N", 0.6643, 0.1608, 0.0124], ["N", 0.8389, 0.4953, 0.0153], ["N", 0.0069, 0.8324, 0.0147], ["N", 0.0047, 0.3275, 0.0142], ["Ga", 0.1678, 0.6679, 0.0535], ["Ga", 0.3332, 0.9995, 0.0542], ["Ga", 0.1674, 0.1671, 0.0555], ["Ga", 0.3357, 0.4998, 0.0534], ["Ga", 0.5009, 0.8333, 0.0548], ["Ga", 0.5003, 0.3349, 0.0549], ["Ga", 0.6676, 0.6665, 0.0543], ["Ga", 0.8339, 0.9991, 0.0561], ["Ga", 0.6653, 0.1652, 0.0547], ["Ga", 0.8341, 0.4997, 0.0558], ["Ga", 0.0014, 0.8332, 0.0552], ["Ga", 0.0012, 0.3327, 0.0552], ["N", 0.0, 0.5, 0.0683], ["N", 0.1667, 0.8333, 0.0683], ["N", 0.0, 0.0, 0.0683], ["N", 0.1667, 0.3333, 0.0683], ["N", 0.3333, 0.6667, 0.0683], ["N", 0.3333, 0.1667, 0.0683], ["N", 0.5, 0.5, 0.0683], ["N", 0.6667, 0.8333, 0.0683], ["N", 0.5, 0.0, 0.0683], ["N", 0.6667, 0.3333, 0.0683], ["N", 0.8333, 0.6667, 0.0683], ["N", 0.8333, 0.1667, 0.0683], ["Ga", 0.0, 0.5, 0.1096], ["Ga", 0.1667, 0.8333, 0.1096], ["Ga", 0.0, 0.0, 0.1096], ["Ga", 0.1667, 0.3333, 0.1096], ["Ga", 0.3333, 0.6667, 0.1096], ["Ga", 0.3333, 0.1667, 0.1096], ["Ga", 0.5, 0.5, 0.1096], ["Ga", 0.6667, 0.8333, 0.1096], ["Ga", 0.5, 0.0, 0.1096], ["Ga", 0.6667, 0.3333, 0.1096], ["Ga", 0.8333, 0.6667, 0.1096], ["Ga", 0.8333, 0.1667, 0.1096], ["N", 0.1667, 0.6667, 0.1232], ["N", 0.3333, 1.0, 0.1232], ["N", 0.1667, 0.1667, 0.1232], ["N", 0.3333, 0.5, 0.1232], ["N", 0.5, 0.8333, 0.1232], ["N", 0.5, 0.3333, 0.1232], ["N", 0.6667, 0.6667, 0.1232], ["N", 0.8333, 1.0, 0.1232], ["N", 0.6667, 0.1667, 0.1232], ["N", 0.8333, 0.5, 0.1232], ["N", 0.0, 0.8333, 0.1232], ["N", 1.0, 0.3333, 0.1232], ["Ga", 0.1667, 0.6667, 0.1645], ["Ga", 0.3333, 1.0, 0.1645], ["Ga", 0.1667, 0.1667, 0.1645], ["Ga", 0.3333, 0.5, 0.1645], ["Ga", 0.5, 0.8333, 0.1645], ["Ga", 0.5, 0.3333, 0.1645], ["Ga", 0.6667, 0.6667, 0.1645], ["Ga", 0.8333, 1.0, 0.1645], ["Ga", 0.6667, 0.1667, 0.1645], ["Ga", 0.8333, 0.5, 0.1645], ["Ga", 0.0, 0.8333, 0.1645], ["Ga", 1.0, 0.3333, 0.1645], ["N", 0.0, 0.5, 0.178], ["N", 0.1667, 0.8333, 0.178], ["N", 0.0, 0.0, 0.178], ["N", 0.1667, 0.3333, 0.178], ["N", 0.3333, 0.6667, 0.178], ["N", 0.3333, 0.1667, 0.178], ["N", 0.5, 0.5, 0.178], ["N", 0.6667, 0.8333, 0.178], ["N", 0.5, 0.0, 0.178], ["N", 0.6667, 0.3333, 0.178], ["N", 0.8333, 0.6667, 0.178], ["N", 0.8333, 0.1667, 0.178], ["Ga", 0.0, 0.5, 0.2193], ["Ga", 0.1667, 0.8333, 0.2193], ["Ga", 0.0, 0.0, 0.2193], ["Ga", 0.1667, 0.3333, 0.2193], ["Ga", 0.3333, 0.6667, 0.2193], ["Ga", 0.3333, 0.1667, 0.2193], ["Ga", 0.5, 0.5, 0.2193], ["Ga", 0.6667, 0.8333, 0.2193], ["Ga", 0.5, 0.0, 0.2193], ["Ga", 0.6667, 0.3333, 0.2193], ["Ga", 0.8333, 0.6667, 0.2193], ["Ga", 0.8333, 0.1667, 0.2193], ["N", 0.1667, 0.6667, 0.2328], ["N", 0.3333, 1.0, 0.2328], ["N", 0.1667, 0.1667, 0.2328], ["N", 0.3333, 0.5, 0.2328], ["N", 0.5, 0.8333, 0.2328], ["N", 0.5, 0.3333, 0.2328], ["N", 0.6667, 0.6667, 0.2328], ["N", 0.8333, 1.0, 0.2328], ["N", 0.6667, 0.1667, 0.2328], ["N", 0.8333, 0.5, 0.2328], ["N", 0.0, 0.8333, 0.2328], ["N", 1.0, 0.3333, 0.2328], ["H", 0.3333, 1.0, 0.2543], ["H", 0.1667, 0.1667, 0.2543], ["H", 0.3333, 0.5, 0.2543], ["H", 0.5, 0.8333, 0.2543], ["H", 0.6667, 0.6667, 0.2543], ["H", 0.6667, 0.1667, 0.2543], ["H", 0.8333, 0.5, 0.2543], ["H", 0.0, 0.8333, 0.2543], ["H", 1.0, 0.3333, 0.2543], ["N", 0.5999, 0.9013, 0.7888], ["Al", 0.8239, 0.9145, 0.8481], ["Al", 0.6844, 0.574, 0.8467], ["O", 0.7149, 0.8683, 0.961], ["Al", 0.5378, 0.8986, 0.8248], ["Al", 0.9677, 0.96, 0.9096], ["Al", 0.1836, 0.1913, 0.7517], ["O", 0.7989, 0.5599, 0.8236], ["N", 0.6585, 0.9265, 0.8565], ["N", 0.3147, 0.18, 0.7748], ["N", 0.8809, 0.4347, 0.8752], ["O", 0.3173, 0.463, 0.916], ["B", 0.3439, 0.8909, 0.7002], ["O", 0.6917, 0.2744, 0.7324], ["O", 0.894, 0.0122, 0.6833], ["O", 0.6605, 0.3209, 0.6294], ["Al", 0.5162, 0.8888, 0.6487], ["Al", 0.7323, 0.4108, 0.707], ["Al", 0.9191, 0.1436, 0.8911], ["O", 0.691, 0.5251, 0.7293], ["O", 0.8501, 0.954, 0.7552], ["Al", 0.6948, 0.7207, 0.9384], ["Al", 0.5107, 0.142, 0.8069], ["Al", 0.6736, 0.1796, 0.6487], ["O", 0.3424, 0.7973, 0.8357], ["O", 0.9115, 0.6489, 0.9659], ["Al", 0.2318, 0.7568, 0.6493], ["Al", 0.9438, 0.9179, 0.7822], ["Al", 0.6625, 0.0936, 0.8646], ["B", 0.4711, 0.5318, 0.8088], ["O", 0.488, 0.6617, 0.8058], ["N", 0.1241, 0.8288, 0.6332], ["O", 0.0017, 0.698, 0.8671], ["O", 0.4501, 0.0031, 0.7125], ["O", 0.7735, 0.7758, 0.7154], ["O", 0.339, 0.9961, 0.801], ["Al", 0.7128, 0.6724, 0.7468], ["O", 0.869, 0.7855, 0.9256], ["O", 0.1655, 0.8824, 0.9572], ["B", 0.9127, 0.3536, 0.7726], ["O", 0.5009, 0.5032, 0.8359], ["O", 0.7168, 0.0324, 0.7271], ["Al", 0.8222, 0.9543, 0.7169], ["B", 0.9007, 0.3449, 0.8557], ["O", 0.6271, 0.1834, 0.8895], ["O", 0.4109, 0.6768, 0.8701], ["O", 0.2117, 0.365, 0.7459], ["O", 0.8174, 0.6025, 0.6276], ["O", 0.4585, 0.2644, 0.8178], ["Al", 0.9675, 0.6733, 0.649], ["O", 0.1554, 0.9254, 0.8504], ["O", 0.2305, 0.3782, 0.6311], ["O", 0.6916, 0.2581, 0.6827], ["B", 0.1459, 0.3899, 0.7688], ["Al", 0.2339, 0.4413, 0.7067], ["Al", 0.0383, 0.5823, 0.8892], ["O", 0.1796, 0.084, 0.6731], ["B", 0.6464, 0.4536, 0.9479], ["B", 0.793, 0.0008, 0.947], ["O", 0.1472, 0.5251, 0.7138], ["O", 0.9495, 0.4127, 0.9629], ["O", 0.8546, 0.2044, 0.8628], ["B", 0.0848, 0.8368, 0.8733], ["O", 0.3866, 0.6915, 0.9597], ["Al", 0.7454, 0.033, 0.7649], ["Al", 0.1487, 0.095, 0.8566], ["Al", 0.0893, 0.6293, 0.7022], ["O", 0.9531, 0.988, 0.6311], ["Al", 0.9504, 0.5593, 0.8385], ["O", 0.0269, 0.2913, 0.9129], ["O", 0.6584, 0.8682, 0.6328], ["N", 0.9738, 0.0274, 0.8726], ["O", 0.1427, 0.1205, 0.9201], ["Al", 0.369, 0.4356, 0.655], ["O", 0.5244, 0.0345, 0.6295], ["O", 0.7235, 0.7318, 0.8622], ["O", 0.3071, 0.2178, 0.8708], ["O", 0.7224, 0.4662, 0.9217], ["O", 0.3771, 0.5286, 0.6846], ["O", 0.3796, 0.7933, 0.9189], ["O", 0.0562, 0.1225, 0.7795], ["B", 0.1445, 0.1507, 0.6961], ["O", 0.3711, 0.8486, 0.6732], ["O", 0.9386, 0.7784, 0.673], ["O", 0.0769, 0.6119, 0.6628], ["O", 0.8286, 0.1254, 0.9627], ["O", 0.0159, 0.0025, 0.9648], ["O", 0.17, 0.3535, 0.7954], ["O", 0.912, 0.5709, 0.7076], ["Al", 0.8848, 0.5965, 0.7878], ["O", 0.1475, 0.1781, 0.8262], ["Al", 0.8136, 0.6592, 0.6985], ["O", 0.336, 0.1907, 0.9636], ["O", 0.0549, 0.436, 0.7672], ["O", 0.6538, 0.0208, 0.6716], ["Al", 0.1941, 0.3004, 0.9252], ["O", 0.8505, 0.2108, 0.7741], ["O", 0.6125, 0.4199, 0.8683], ["O", 0.4004, 0.2947, 0.6641], ["N", 0.8301, 0.0111, 0.9186], ["O", 0.4393, 0.4316, 0.7885], ["O", 0.8577, 0.7242, 0.7716], ["O", 0.1587, 0.2745, 0.6911], ["Al", 0.8677, 0.4947, 0.9466], ["B", 0.7018, 0.3042, 0.761], ["Al", 0.6509, 0.4654, 0.6437], ["Al", 0.1831, 0.0554, 0.9511], ["O", 0.0156, 0.6119, 0.9237], ["Al", 0.1915, 0.8455, 0.8181], ["O", 0.7039, 0.508, 0.6776], ["O", 0.1377, 0.3111, 0.9612], ["O", 0.5778, 0.7111, 0.9121], ["O", 0.1219, 0.931, 0.7875], ["O", 0.2791, 0.1173, 0.6288], ["Al", 0.6325, 0.106, 0.7066], ["N", 0.8304, 0.4231, 0.7729], ["O", 0.8211, 0.1677, 0.6323], ["B", 0.3108, 0.6971, 0.8578], ["Al", 0.4454, 0.3322, 0.852], ["O", 0.6846, 0.3707, 0.9639], ["O", 0.9535, 0.4013, 0.8306], ["O", 0.0514, 0.6764, 0.8098], ["O", 0.8729, 0.9022, 0.8151], ["B", 0.1186, 0.215, 0.8017], ["B", 0.5608, 0.7593, 0.7828], ["B", 0.2973, 0.1743, 0.6545], ["O", 0.3572, 0.7403, 0.6287], ["Al", 0.047, 0.9356, 0.6538], ["Al", 0.5911, 0.7652, 0.8768], ["B", 0.4045, 0.294, 0.7926], ["O", 0.1781, 0.619, 0.8675], ["O", 0.092, 0.8785, 0.9007], ["B", 0.409, 0.8211, 0.9468], ["O", 0.5958, 0.2091, 0.7769], ["O", 0.1237, 0.0891, 0.7219], ["O", 0.5259, 0.5097, 0.6312], ["B", 0.2561, 0.0395, 0.7856], ["N", 0.6012, 0.5451, 0.9573], ["O", 0.5711, 0.0772, 0.8327], ["O", 0.5859, 0.7014, 0.7605], ["Al", 0.0161, 0.766, 0.9364], ["Al", 0.8115, 0.0153, 0.6518], ["Al", 0.7023, 0.3617, 0.8903], ["O", 0.2085, 0.81, 0.7084], ["Al", 0.9749, 0.2807, 0.9488], ["Al", 0.394, 0.6382, 0.9197], ["O", 0.4594, 0.942, 0.9611]]}, "structure_after_r2scan": {"lattice_angstrom": [[9.567, 5.524, 0.0], [-9.567, 5.524, 0.0], [0.0, 0.0, 47.377]], "sites_fractional": [["Ga", 0.9984, 0.5006, 0.5849], ["Ga", 0.1586, 0.8407, 0.5944], ["Ga", 0.9922, 0.0028, 0.593], ["Ga", 0.1749, 0.3402, 0.5952], ["Ga", 0.3351, 0.6758, 0.5918], ["Ga", 0.3268, 0.1653, 0.5924], ["Ga", 0.497, 0.504, 0.5926], ["Ga", 0.6634, 0.8387, 0.594], ["Ga", 0.4977, 0.005, 0.5911], ["Ga", 0.6626, 0.3298, 0.5903], ["Ga", 0.8295, 0.6651, 0.5905], ["Ga", 0.83, 0.1683, 0.5933], ["N", 0.1637, 0.6719, 0.5791], ["N", 0.328, 0.9994, 0.5786], ["N", 0.1612, 0.1685, 0.5791], ["N", 0.335, 0.5091, 0.5787], ["N", 0.5009, 0.8393, 0.5779], ["N", 0.4953, 0.3342, 0.5791], ["N", 0.6648, 0.6714, 0.5795], ["N", 0.8283, 0.0031, 0.5788], ["N", 0.6673, 0.1687, 0.5774], ["N", 0.8299, 0.4975, 0.5768], ["N", 0.9929, 0.8357, 0.5785], ["N", 0.0021, 0.3339, 0.5802], ["Ga", 0.1686, 0.6697, 0.5371], ["Ga", 0.3326, 0.9999, 0.5377], ["Ga", 0.1656, 0.1667, 0.5382], ["Ga", 0.3336, 0.501, 0.5378], ["Ga", 0.5012, 0.8345, 0.5374], ["Ga", 0.4984, 0.3331, 0.5377], ["Ga", 0.6659, 0.668, 0.5379], ["Ga", 0.8324, 0.9997, 0.5379], ["Ga", 0.667, 0.1664, 0.537], ["Ga", 0.8316, 0.4996, 0.5359], ["Ga", 0.9997, 0.8345, 0.5377], ["Ga", 0.0007, 0.3308, 0.5376], ["N", 0.0, 0.5, 0.5239], ["N", 0.1667, 0.8333, 0.5239], ["N", 0.0, 0.0, 0.5239], ["N", 0.1667, 0.3333, 0.5239], ["N", 0.3333, 0.6667, 0.5239], ["N", 0.3333, 0.1667, 0.5239], ["N", 0.5, 0.5, 0.5239], ["N", 0.6667, 0.8333, 0.5239], ["N", 0.5, 0.0, 0.5239], ["N", 0.6667, 0.3333, 0.5239], ["N", 0.8333, 0.6667, 0.5239], ["N", 0.8333, 0.1667, 0.5239], ["Ga", 0.0, 0.5, 0.4826], ["Ga", 0.1667, 0.8333, 0.4826], ["Ga", 0.0, 0.0, 0.4826], ["Ga", 0.1667, 0.3333, 0.4826], ["Ga", 0.3333, 0.6667, 0.4826], ["Ga", 0.3333, 0.1667, 0.4826], ["Ga", 0.5, 0.5, 0.4826], ["Ga", 0.6667, 0.8333, 0.4826], ["Ga", 0.5, 0.0, 0.4826], ["Ga", 0.6667, 0.3333, 0.4826], ["Ga", 0.8333, 0.6667, 0.4826], ["Ga", 0.8333, 0.1667, 0.4826], ["N", 0.1667, 0.6667, 0.4691], ["N", 0.3333, 1.0, 0.4691], ["N", 0.1667, 0.1667, 0.4691], ["N", 0.3333, 0.5, 0.4691], ["N", 0.5, 0.8333, 0.4691], ["N", 0.5, 0.3333, 0.4691], ["N", 0.6667, 0.6667, 0.4691], ["N", 0.8333, 1.0, 0.4691], ["N", 0.6667, 0.1667, 0.4691], ["N", 0.8333, 0.5, 0.4691], ["N", 0.0, 0.8333, 0.4691], ["N", 1.0, 0.3333, 0.4691], ["Ga", 0.1667, 0.6667, 0.4278], ["Ga", 0.3333, 1.0, 0.4278], ["Ga", 0.1667, 0.1667, 0.4278], ["Ga", 0.3333, 0.5, 0.4278], ["Ga", 0.5, 0.8333, 0.4278], ["Ga", 0.5, 0.3333, 0.4278], ["Ga", 0.6667, 0.6667, 0.4278], ["Ga", 0.8333, 1.0, 0.4278], ["Ga", 0.6667, 0.1667, 0.4278], ["Ga", 0.8333, 0.5, 0.4278], ["Ga", 0.0, 0.8333, 0.4278], ["Ga", 1.0, 0.3333, 0.4278], ["N", 0.0, 0.5, 0.4143], ["N", 0.1667, 0.8333, 0.4143], ["N", 0.0, 0.0, 0.4143], ["N", 0.1667, 0.3333, 0.4143], ["N", 0.3333, 0.6667, 0.4143], ["N", 0.3333, 0.1667, 0.4143], ["N", 0.5, 0.5, 0.4143], ["N", 0.6667, 0.8333, 0.4143], ["N", 0.5, 0.0, 0.4143], ["N", 0.6667, 0.3333, 0.4143], ["N", 0.8333, 0.6667, 0.4143], ["N", 0.8333, 0.1667, 0.4143], ["Ga", 0.0, 0.5, 0.3729], ["Ga", 0.1667, 0.8333, 0.3729], ["Ga", 0.0, 0.0, 0.3729], ["Ga", 0.1667, 0.3333, 0.3729], ["Ga", 0.3333, 0.6667, 0.3729], ["Ga", 0.3333, 0.1667, 0.3729], ["Ga", 0.5, 0.5, 0.3729], ["Ga", 0.6667, 0.8333, 0.3729], ["Ga", 0.5, 0.0, 0.3729], ["Ga", 0.6667, 0.3333, 0.3729], ["Ga", 0.8333, 0.6667, 0.3729], ["Ga", 0.8333, 0.1667, 0.3729], ["N", 0.1667, 0.6667, 0.3594], ["N", 0.3333, 1.0, 0.3594], ["N", 0.1667, 0.1667, 0.3594], ["N", 0.3333, 0.5, 0.3594], ["N", 0.5, 0.8333, 0.3594], ["N", 0.5, 0.3333, 0.3594], ["N", 0.6667, 0.6667, 0.3594], ["N", 0.8333, 1.0, 0.3594], ["N", 0.6667, 0.1667, 0.3594], ["N", 0.8333, 0.5, 0.3594], ["N", 0.0, 0.8333, 0.3594], ["N", 1.0, 0.3333, 0.3594], ["H", 0.3333, 1.0, 0.3379], ["H", 0.1667, 0.1667, 0.3379], ["H", 0.3333, 0.5, 0.3379], ["H", 0.5, 0.8333, 0.3379], ["H", 0.6667, 0.6667, 0.3379], ["H", 0.6667, 0.1667, 0.3379], ["H", 0.8333, 0.5, 0.3379], ["H", 0.0, 0.8333, 0.3379], ["H", 1.0, 0.3333, 0.3379], ["Ga", 0.998, 0.4901, 0.0009], ["Ga", 0.1661, 0.8369, 0.9965], ["Ga", 0.0015, 0.9981, 0.0027], ["Ga", 0.1703, 0.3264, 0.9997], ["Ga", 0.3407, 0.6636, 0.9988], ["Ga", 0.3386, 0.1707, 0.001], ["Ga", 0.5155, 0.5037, 0.9958], ["Ga", 0.6731, 0.8357, 0.0016], ["Ga", 0.4924, 0.9869, 0.998], ["Ga", 0.6659, 0.3308, 0.0025], ["Ga", 0.8428, 0.6633, 0.0013], ["Ga", 0.8296, 0.1576, 0.003], ["N", 0.1682, 0.6651, 0.01], ["N", 0.3331, 0.9971, 0.0127], ["N", 0.1697, 0.166, 0.0153], ["N", 0.3407, 0.4961, 0.0111], ["N", 0.5039, 0.8297, 0.0141], ["N", 0.5039, 0.3373, 0.0141], ["N", 0.6758, 0.6694, 0.0131], ["N", 0.8351, 0.9978, 0.0158], ["N", 0.6609, 0.1586, 0.0123], ["N", 0.8358, 0.4937, 0.0153], ["N", 0.0044, 0.8308, 0.0146], ["N", 0.0015, 0.3264, 0.014], ["Ga", 0.1672, 0.6678, 0.0534], ["Ga", 0.3328, 0.9992, 0.054], ["Ga", 0.1673, 0.1672, 0.0554], ["Ga", 0.3351, 0.4993, 0.0534], ["Ga", 0.5006, 0.8333, 0.0548], ["Ga", 0.4997, 0.3346, 0.0548], ["Ga", 0.6674, 0.6666, 0.0544], ["Ga", 0.8336, 0.9991, 0.0561], ["Ga", 0.6646, 0.1648, 0.0545], ["Ga", 0.8338, 0.4996, 0.0556], ["Ga", 0.0012, 0.833, 0.055], ["Ga", 0.0009, 0.3327, 0.0551], ["N", 0.0, 0.5, 0.0683], ["N", 0.1667, 0.8333, 0.0683], ["N", 0.0, 0.0, 0.0683], ["N", 0.1667, 0.3333, 0.0683], ["N", 0.3333, 0.6667, 0.0683], ["N", 0.3333, 0.1667, 0.0683], ["N", 0.5, 0.5, 0.0683], ["N", 0.6667, 0.8333, 0.0683], ["N", 0.5, 0.0, 0.0683], ["N", 0.6667, 0.3333, 0.0683], ["N", 0.8333, 0.6667, 0.0683], ["N", 0.8333, 0.1667, 0.0683], ["Ga", 0.0, 0.5, 0.1096], ["Ga", 0.1667, 0.8333, 0.1096], ["Ga", 0.0, 0.0, 0.1096], ["Ga", 0.1667, 0.3333, 0.1096], ["Ga", 0.3333, 0.6667, 0.1096], ["Ga", 0.3333, 0.1667, 0.1096], ["Ga", 0.5, 0.5, 0.1096], ["Ga", 0.6667, 0.8333, 0.1096], ["Ga", 0.5, 0.0, 0.1096], ["Ga", 0.6667, 0.3333, 0.1096], ["Ga", 0.8333, 0.6667, 0.1096], ["Ga", 0.8333, 0.1667, 0.1096], ["N", 0.1667, 0.6667, 0.1232], ["N", 0.3333, 1.0, 0.1232], ["N", 0.1667, 0.1667, 0.1232], ["N", 0.3333, 0.5, 0.1232], ["N", 0.5, 0.8333, 0.1232], ["N", 0.5, 0.3333, 0.1232], ["N", 0.6667, 0.6667, 0.1232], ["N", 0.8333, 1.0, 0.1232], ["N", 0.6667, 0.1667, 0.1232], ["N", 0.8333, 0.5, 0.1232], ["N", 0.0, 0.8333, 0.1232], ["N", 1.0, 0.3333, 0.1232], ["Ga", 0.1667, 0.6667, 0.1645], ["Ga", 0.3333, 1.0, 0.1645], ["Ga", 0.1667, 0.1667, 0.1645], ["Ga", 0.3333, 0.5, 0.1645], ["Ga", 0.5, 0.8333, 0.1645], ["Ga", 0.5, 0.3333, 0.1645], ["Ga", 0.6667, 0.6667, 0.1645], ["Ga", 0.8333, 1.0, 0.1645], ["Ga", 0.6667, 0.1667, 0.1645], ["Ga", 0.8333, 0.5, 0.1645], ["Ga", 0.0, 0.8333, 0.1645], ["Ga", 1.0, 0.3333, 0.1645], ["N", 0.0, 0.5, 0.178], ["N", 0.1667, 0.8333, 0.178], ["N", 0.0, 0.0, 0.178], ["N", 0.1667, 0.3333, 0.178], ["N", 0.3333, 0.6667, 0.178], ["N", 0.3333, 0.1667, 0.178], ["N", 0.5, 0.5, 0.178], ["N", 0.6667, 0.8333, 0.178], ["N", 0.5, 0.0, 0.178], ["N", 0.6667, 0.3333, 0.178], ["N", 0.8333, 0.6667, 0.178], ["N", 0.8333, 0.1667, 0.178], ["Ga", 0.0, 0.5, 0.2193], ["Ga", 0.1667, 0.8333, 0.2193], ["Ga", 0.0, 0.0, 0.2193], ["Ga", 0.1667, 0.3333, 0.2193], ["Ga", 0.3333, 0.6667, 0.2193], ["Ga", 0.3333, 0.1667, 0.2193], ["Ga", 0.5, 0.5, 0.2193], ["Ga", 0.6667, 0.8333, 0.2193], ["Ga", 0.5, 0.0, 0.2193], ["Ga", 0.6667, 0.3333, 0.2193], ["Ga", 0.8333, 0.6667, 0.2193], ["Ga", 0.8333, 0.1667, 0.2193], ["N", 0.1667, 0.6667, 0.2328], ["N", 0.3333, 1.0, 0.2328], ["N", 0.1667, 0.1667, 0.2328], ["N", 0.3333, 0.5, 0.2328], ["N", 0.5, 0.8333, 0.2328], ["N", 0.5, 0.3333, 0.2328], ["N", 0.6667, 0.6667, 0.2328], ["N", 0.8333, 1.0, 0.2328], ["N", 0.6667, 0.1667, 0.2328], ["N", 0.8333, 0.5, 0.2328], ["N", 0.0, 0.8333, 0.2328], ["N", 1.0, 0.3333, 0.2328], ["H", 0.3333, 1.0, 0.2543], ["H", 0.1667, 0.1667, 0.2543], ["H", 0.3333, 0.5, 0.2543], ["H", 0.5, 0.8333, 0.2543], ["H", 0.6667, 0.6667, 0.2543], ["H", 0.6667, 0.1667, 0.2543], ["H", 0.8333, 0.5, 0.2543], ["H", 0.0, 0.8333, 0.2543], ["H", 1.0, 0.3333, 0.2543], ["N", 0.5866, 0.894, 0.7891], ["Al", 0.8163, 0.9112, 0.8476], ["Al", 0.6659, 0.5646, 0.8474], ["O", 0.7105, 0.8655, 0.9615], ["Al", 0.5251, 0.882, 0.8259], ["Al", 0.9579, 0.9559, 0.9091], ["Al", 0.1734, 0.1914, 0.7518], ["O", 0.7764, 0.5499, 0.8233], ["N", 0.6522, 0.9209, 0.8569], ["N", 0.304, 0.1762, 0.7742], ["N", 0.8678, 0.4303, 0.8745], ["O", 0.3141, 0.4519, 0.916], ["B", 0.3315, 0.8844, 0.7], ["O", 0.6695, 0.2651, 0.7325], ["O", 0.8816, 0.0097, 0.684], ["O", 0.657, 0.3179, 0.6294], ["Al", 0.5074, 0.8849, 0.649], ["Al", 0.7195, 0.4061, 0.7076], ["Al", 0.9063, 0.1392, 0.8909], ["O", 0.6733, 0.5189, 0.7287], ["O", 0.8335, 0.952, 0.7544], ["Al", 0.6887, 0.7159, 0.9397], ["Al", 0.4881, 0.121, 0.807], ["Al", 0.6666, 0.1753, 0.6491], ["O", 0.3483, 0.7719, 0.8388], ["O", 0.9058, 0.6448, 0.9656], ["Al", 0.2215, 0.7475, 0.6497], ["Al", 0.9242, 0.9157, 0.7808], ["Al", 0.6482, 0.0849, 0.8643], ["B", 0.4631, 0.5236, 0.8086], ["O", 0.4887, 0.6559, 0.8056], ["N", 0.1157, 0.8216, 0.6334], ["O", 0.0089, 0.691, 0.8648], ["O", 0.4341, 0.0011, 0.7116], ["O", 0.7575, 0.7702, 0.7148], ["O", 0.3106, 0.9829, 0.8008], ["Al", 0.689, 0.6644, 0.7458], ["O", 0.8623, 0.7836, 0.9261], ["O", 0.1568, 0.8777, 0.9564], ["B", 0.8941, 0.3469, 0.7724], ["O", 0.4836, 0.4906, 0.8361], ["O", 0.6951, 0.0244, 0.7271], ["Al", 0.801, 0.9477, 0.7166], ["B", 0.8871, 0.3396, 0.8551], ["O", 0.6162, 0.1773, 0.8893], ["O", 0.4123, 0.6603, 0.8746], ["O", 0.1997, 0.3639, 0.7459], ["O", 0.8103, 0.5995, 0.6274], ["O", 0.4455, 0.2525, 0.8175], ["Al", 0.957, 0.6672, 0.6496], ["O", 0.1282, 0.9196, 0.8479], ["O", 0.225, 0.3712, 0.6313], ["O", 0.6813, 0.2549, 0.6829], ["B", 0.1308, 0.3882, 0.7686], ["Al", 0.2272, 0.4363, 0.7069], ["Al", 0.0324, 0.5727, 0.8884], ["O", 0.1749, 0.0783, 0.6732], ["B", 0.6377, 0.4472, 0.9482], ["B", 0.7856, 0.9971, 0.947], ["O", 0.1327, 0.513, 0.7127], ["O", 0.9437, 0.4108, 0.9627], ["O", 0.8415, 0.1993, 0.8623], ["B", 0.0733, 0.8299, 0.8714], ["O", 0.3782, 0.6826, 0.9608], ["Al", 0.7256, 0.0276, 0.7649], ["Al", 0.1338, 0.0924, 0.8559], ["Al", 0.0761, 0.6195, 0.7026], ["O", 0.9475, 0.9831, 0.6315], ["Al", 0.9303, 0.5513, 0.8372], ["O", 0.018, 0.2867, 0.9127], ["O", 0.6513, 0.8653, 0.6329], ["N", 0.9618, 0.025, 0.8724], ["O", 0.1323, 0.1132, 0.92], ["Al", 0.3618, 0.429, 0.6555], ["O", 0.518, 0.0311, 0.6294], ["O", 0.7192, 0.727, 0.8622], ["O", 0.294, 0.2038, 0.8705], ["O", 0.7121, 0.4602, 0.9218], ["O", 0.3711, 0.5243, 0.6848], ["O", 0.3715, 0.7816, 0.9194], ["O", 0.0436, 0.1232, 0.7792], ["B", 0.1436, 0.1467, 0.6967], ["O", 0.3614, 0.8415, 0.6733], ["O", 0.9321, 0.7752, 0.6734], ["O", 0.0648, 0.6041, 0.6631], ["O", 0.8229, 0.1231, 0.9627], ["O", 0.0105, 0.0017, 0.9652], ["O", 0.158, 0.3545, 0.7951], ["O", 0.9008, 0.5659, 0.7089], ["Al", 0.8544, 0.5841, 0.7868], ["O", 0.1378, 0.1792, 0.8258], ["Al", 0.8054, 0.6568, 0.6991], ["O", 0.3284, 0.1858, 0.9634], ["O", 0.0361, 0.4298, 0.7664], ["O", 0.6437, 0.0179, 0.6716], ["Al", 0.1852, 0.2934, 0.9251], ["O", 0.8339, 0.2042, 0.7736], ["O", 0.5976, 0.4111, 0.8687], ["O", 0.3954, 0.2889, 0.6643], ["N", 0.8195, 0.0067, 0.9185], ["O", 0.4337, 0.4248, 0.7881], ["O", 0.8313, 0.7162, 0.7711], ["O", 0.1576, 0.2701, 0.6911], ["Al", 0.8598, 0.4904, 0.9462], ["B", 0.6805, 0.2894, 0.7615], ["Al", 0.6454, 0.4616, 0.6437], ["Al", 0.1752, 0.0506, 0.9509], ["O", 0.0027, 0.6053, 0.9225], ["Al", 0.1383, 0.8456, 0.8136], ["O", 0.7015, 0.5069, 0.6773], ["O", 0.1302, 0.3071, 0.9611], ["O", 0.5759, 0.7071, 0.9134], ["O", 0.1018, 0.9288, 0.7836], ["O", 0.2749, 0.1123, 0.6289], ["Al", 0.6169, 0.1038, 0.707], ["N", 0.807, 0.4114, 0.773], ["O", 0.8141, 0.1632, 0.6324], ["B", 0.3114, 0.6793, 0.8607], ["Al", 0.4319, 0.3201, 0.8519], ["O", 0.6787, 0.3654, 0.9639], ["O", 0.9401, 0.3973, 0.8299], ["O", 0.0228, 0.6694, 0.8075], ["O", 0.8704, 0.8992, 0.8151], ["B", 0.1068, 0.2158, 0.8014], ["B", 0.5477, 0.7536, 0.7821], ["B", 0.2921, 0.168, 0.6547], ["O", 0.3492, 0.7362, 0.6287], ["Al", 0.042, 0.9303, 0.6539], ["Al", 0.5949, 0.7657, 0.8786], ["B", 0.396, 0.2866, 0.7925], ["O", 0.1811, 0.5998, 0.8719], ["O", 0.0774, 0.8701, 0.8986], ["B", 0.4015, 0.8079, 0.9473], ["O", 0.5774, 0.1883, 0.7772], ["O", 0.1221, 0.086, 0.7224], ["O", 0.5189, 0.5037, 0.6314], ["B", 0.2413, 0.036, 0.7838], ["N", 0.5962, 0.5403, 0.9581], ["O", 0.5489, 0.0595, 0.8332], ["O", 0.5629, 0.6974, 0.7582], ["Al", 0.0079, 0.7601, 0.9356], ["Al", 0.8029, 0.0114, 0.6523], ["Al", 0.6901, 0.3554, 0.8904], ["O", 0.1969, 0.7997, 0.7083], ["Al", 0.9683, 0.2783, 0.9487], ["Al", 0.3866, 0.6281, 0.9146], ["O", 0.4526, 0.9326, 0.961]]}, "definitions": "The barrier for holes is the channel's valence edge less the insulator's, and that for electrons is the insulator's conduction edge less the channel's. By our own rule, the glass's valence edge passes over one filled level for every 20 anions, which in oxides usually puts it 0.2 to 0.7 eV under the highest, and with nitrogen can put it further. Its conduction edge passes over up to as many empty levels that are spread over fewer than ten atoms.", "run_times": ["r²SCAN and HSE06 on the channel's crystal (4 atoms): 11 s on 16 vCPUs (Intel Xeon).", "melt, quench and vibrations of the glass with PET-MAD, 6 runs (129 atoms): 2,394 to 2,671 s each on 4 vCPUs (AMD EPYC).", "r²SCAN relaxation of the glass in the DFT code, 6 runs (129 atoms): 239 to 489 s each on 16 vCPUs (Intel Xeon).", "levels of the glass in the DFT code, once with HSE06 and twice with dielectric-dependent PBE0, 6 runs (129 atoms): 213 to 372 s each on 16 vCPUs (Intel Xeon).", "melt and quench of the insulator on the channel with PET-MAD, 10 runs (315 atoms): 773 to 2,703 s each on 16 vCPUs (AMD EPYC, Intel Xeon).", "r²SCAN relaxation of the stack in the DFT code, 10 runs (405 atoms): 386 to 675 s each on 16 vCPUs (AMD EPYC, Intel Xeon)."]}